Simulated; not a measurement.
{"formula": "BaRuO3", "space_group": "P6_3/mmc", "property": "core-level shift in X-ray photoemission", "of": {"line": "Ba 3d", "reference": "barium, in space group 229"}, "method": {"name": "r²SCAN without spin–orbit coupling, with a core electron lifted to the Fermi level on one atom in a supercell of 60 atoms, and the valence electrons relaxed (ΔSCF). Our own script subtracts the reference crystal's result", "program": "VASP 6.6.1", "known_error": "Our only tests on magnets were ten lines of Fe, Co, Ni, NiO, Co₃Sn₂S₂, CuBi₂O₄ and VN (to which r²SCAN gives moments), of which divalent Cu's lay 1.5 eV below the measured one, and the others from 0.7 below to 0.4 above, while in ionic oxides without moments most lines were about 1 eV too high."}, "notes": ["The spins were started in the crystal's antiferromagnetic order. The reference, barium, is calculated with no moments allowed, so any shift includes what the moments themselves do.", "The sites of Ba are numbered as the structure lists them, and a value without a site is the mean over its atoms.", "A positive shift is a higher binding energy than the reference's. The initial-state part is from the level's depth in the ground state, and the screening part is positive where the hole is screened less well than in the reference. Satellites, vibrations and surfaces are left out.", "The level's depth is from the crystal's own cell, and the screening part from two runs of the supercell with the same settings, with the hole and without. There the hole's atom is a species of its own, and the others may have softer PAW files.", "The reference was calculated at its measured structure.", "The remaining notes are on the crystal's structure and ground state.", "Without a U, r²SCAN can turn an insulating oxide or halide with moments into a metal.", "r²SCAN can give a metal moments that are too large, or that the real one lacks, and can choose the wrong order."], "caution": "Some of these results are doubtful; see the notes after them.", "structure": {"cell": {"a": 5.748, "c": 9.539}, "sites": [["Ba", "2a", 0, 0, 0], ["Ba", "2c", "1/3", "2/3", 0.25], ["Ru", "4f", "1/3", "2/3", 0.6152], ["O", "6g", 0.5, 0, 0], ["O", "6h", 0.821, 0.642, 0.25]], "relaxed_in": "r²SCAN", "starting_structure": "a calculated one from the Materials Project"}, "values": {"binding_energy_from_the_fermi_level_eV": 779.46, "binding_energy_shift_eV": -1.04, "initial_state_part_eV": -2.44, "screening_part_eV": 1.4, "binding_energy_from_the_fermi_level_by_site_eV": {"Ba1": 779.7, "Ba2": 779.22}, "binding_energy_shift_by_site_eV": {"Ba1": -0.8, "Ba2": -1.28}, "initial_state_part_by_site_eV": {"Ba1": -2.22, "Ba2": -2.66}, "screening_part_by_site_eV": {"Ba1": 1.42, "Ba2": 1.38}, "counted_from": "the Fermi level", "reference_counted_from": "the Fermi level"}, "ground_state": {"method": "r²SCAN", "program": "our DFT code", "energy_above_hull_meV_per_atom": 0, "magnetic_order": "antiferromagnetic"}, "notes_on_the_results": {"notes": ["A magnetic oxide or halide that has no gap here may be a false metal, whose orbitals can rearrange throughout the supercell once the hole lowers the symmetry, and so make the hole too cheap. A cell of 20 atoms gives the same cost within 0.1 eV, which shows no sign of such a rearrangement. It doesn't tell whether the real crystal has a gap.", "The remaining notes are on the crystal's structure and ground state.", "The Ru ions lie on a symmetry axis and, by a rough count from the net moment, may have their d level partly filled, and no run started from a Jahn–Teller distortion that alternates from ion to ion. So r²SCAN could have missed a gap that needs such a distortion, or an order of the orbitals or charges.", "The ground state leaves out spin–orbit coupling, which is strong on Ru, and can change or remove the moments, and with them the order and any gap."]}, "run_times": {"this_property": ["VASP, r²SCAN ground state with its core levels, 2 runs: 29 s (1 atom, 15×15×15 k-mesh) and 7.0 min (20 atoms, 486 k-points, spin-polarised) on 16 vCPUs.", "VASP, r²SCAN ΔSCF core-level binding energy from a ground state and a core-hole run, 5 runs: from 5.7 min (20 atoms, 144 k-points, spin-polarised) to 19 min (60 atoms, 4×4×4 k-mesh, spin-polarised) on 16 vCPUs (AMD EPYC), summing to 52 min.", "Together these used 16 vCPU-hours.", "Its runs, timed or not, include those on its reference."]}}